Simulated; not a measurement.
{"formula": "Nb2Co3Ga2", "space_group": "R3m", "property": "orbital make-up of the electronic states", "method": {"name": "r²SCAN, with Löwdin's projections of the states", "program": "our DFT code", "known_error": "In our tests on 61 crystals, our DFT code and VASP agreed within 0.05 eV on a centre and 1 point on a share nine times in ten, but another choice of orbitals often changes a share by 10 to 60% of itself, and typically moves a centre by 0.1 eV, or by 0.3 for an early metal's d and 0.7 for a metal's p."}, "notes": ["Our DFT code projects the states on free atoms' orbitals, made orthogonal by Löwdin's method, and our own script averages over energy, so counts and shares are approximate.", "A shell's centre is the mean energy of the middle 80% of its filled states, over all its element's atoms, and its marks are the means around their 10% and 90% points. Its count includes its share of the bonds, so a formally empty shell has one too.", "Energies are from the Fermi level, and states are counted down to −12 eV, or −17 for Nb 4d, Ga 4s and Ga 4p. A shell may have gaps between its marks, so its centre is a mean and needn't be a level. Weight in a distant band can pull a mark far out, and the centre too.", "Densities of states are of both spins, and are converged to about 5%, except beside narrow peaks and in dips. Those at the Fermi level are averaged over about 0.1 eV, so beside a steep edge they take in its tail.", "The rest of the states lies in shells that aren't named, such as most elements' outer s, or in no orbital, as between the atoms. Most metals' empty p shells aren't projected on, so their neighbours' counts and shares take in part of that weight.", "The remaining notes are on the crystal's structure and ground state.", "r²SCAN puts the magnetic metals Cr, Fe and Co too low in energy beside many of their compounds, so one that has been made can seem unstable, most of all where that element is among its competing phases.", "r²SCAN can give a metal moments that are too large, or that the real one lacks, and can choose the wrong order."], "caution": "The crystal's structure or ground state is in some doubt; see the notes after the results.", "values": {"filled_shells": {"Nb 4d": {"electrons_per_atom": 4.3, "centre_eV": -2.75, "lower_mark_eV": -5.7, "upper_mark_eV": -0.8}, "Co 3d": {"electrons_per_atom": 7.9, "centre_eV": -2.14, "lower_mark_eV": -3.8, "upper_mark_eV": -0.9}, "Ga 4s": {"electrons_per_atom": 1.1, "centre_eV": -7.37, "lower_mark_eV": -8.8, "upper_mark_eV": -3.3}, "Ga 4p": {"electrons_per_atom": 2.5, "centre_eV": -3.17, "lower_mark_eV": -5.6, "upper_mark_eV": -0.8}}, "states_at_the_fermi_level_per_eV_per_atom": 0.23, "mean_states_per_eV_per_atom_in_ranges_from_the_fermi_level": {"−1.5 to 0 eV": 0.91, "−0.3 to 0 eV": 0.43, "0 to 0.3 eV": 0.4, "0 to 1.5 eV": 0.55}, "shares_at_the_fermi_level_percent": {"Co 3d": 50, "Nb 4d": 33, "Ga 4p": 13, "the rest": 4}, "states_at_the_fermi_level_per_eV_per_atom_of_its_element": {"Nb 4d": 0.27, "Co 3d": 0.27, "Ga 4s": 0.003, "Ga 4p": 0.11}}, "structure": {"cell": {"a": 4.114, "c": 19.999}, "sites": [["Nb", "3a", 0, 0, 0], ["Nb", "3a", 0, 0, 0.4893], ["Co", "3a", 0, 0, 0.1228], ["Co", "3a", 0, 0, 0.618], ["Co", "3a", 0, 0, 0.8712], ["Ga", "3a", 0, 0, 0.2499], ["Ga", "3a", 0, 0, 0.7422]], "relaxed_in": "r²SCAN", "starting_structure": "a calculated one, made by putting other elements into a structure from the Materials Project or the Crystallography Open Database and relaxing it with the learned potential PET-OMat"}, "ground_state": {"method": "r²SCAN", "program": "our DFT code", "energy_above_hull_meV_per_atom": 66, "magnetic_order": "ferrimagnetic"}, "notes_on_the_results": {"notes": ["Within 1.5 eV of the Fermi level the density of states, per eV and atom and averaged over about 0.1 eV, is highest (1.70) at the lower end of that range. Within 1.5 eV of the Fermi level it is lowest (0.12) at +0.45 eV.", "The remaining notes are on the crystal's structure and ground state.", "In its magnetic order, a distortion shifts atoms by up to 0.03 Å, which is averaged out in the structure that is given."]}, "run_times": {"this_property": ["Our DFT code, r²SCAN single point with density of states (28 atoms, 180 k-points, 800-point k-mesh for the density of states, spin-polarised): 15 min on 16 vCPUs (AMD EPYC)."]}}